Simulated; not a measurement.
{"material": "amorphous Al₀.₉Ta₀.₁O₁.₆ on InGaSb₂", "family": "amorphous insulators on silicon, germanium and other cubic channels", "design": {"channel": "InGaSb2", "host": "Al", "guest": "Ta", "share": 0.1, "nitrogen": 0}, "what": "one cell of amorphous Al₀.₉Ta₀.₁O₁.₆", "formula": "Al41Ta5O74", "method": "Quenched from the melt with the learned potential PET-MAD, which also gave the vibrations, and relaxed with its cell in r²SCAN (our DFT code). The gap with vibrations is from one snapshot, so its difference from the gap at rest is noisy. A gap is at Γ. It passes over one filled level for every 20 anions, and up to as many empty ones that are spread over fewer than ten atoms. The number of empty levels that are passed over is 2 in r²SCAN, 2 in HSE06, and in dielectric-dependent PBE0 2 at rest and 1 in the snapshot. So those four gaps may not all end on the same level. With 1 empty level passed over in each, and the same filled ones, the gaps would be 4.28, 5.45, 7.16 and 7.06 eV. Our DFT code is version 0.2.0, and VASP is version 6.6.1, in our patched build r10. PET-MAD gives forces in two ways, as the gradient of its energy and by a quicker direct prediction, which needn't agree with it. This cell was quenched with the gradient, and the glasses in the method's own check against measurements with the direct forces. The optical permittivity is from r²SCAN in VASP.", "check_against_measurements": {"summary": "This method failed its check, against internal photoemission from one group on 12 channels and photoemission from seven groups on silicon. Between channels, a change in the insulator's conduction edge over the channel's valence edge was 0.68 eV off (root mean square), where 0.5 was allowed and predicting no change gives 0.70. A change of insulator was 0.69 eV off for electrons, against 0.64, and 0.87 for holes, against 0.92. Without silica, both were about twice as far off as predicting no change. Against internal photoemission, the conduction edges of insulators other than silica lay 0.5 eV too low on silicon, on average, and 0.5 eV too high on germanium. Barriers for holes were 0.7 eV too high on average, and Al₂O₃'s and HfO₂'s on silicon 0.9 to 2.3 eV too high. Nine of the alloy channels weren't compared, SiGe among them. The channel's gap, which the barrier for electrons subtracts, is unchecked, as are the density, the permittivity and the bonds.", "properties": {}}, "caveats": ["By our own rule, a cell is partly crystallised if its cations' strongest Bragg peak is over half a perfect crystal's. Glassy ones have 0.15 to 0.4 of it, and some lie between.", "The hybrid's gaps of these glasses can miss those of real films by about 2 eV either way. Silica's is 9.9 eV against a measured 8.9 (Afanas'ev and Stesmans, 2000)."], "quench_ps": 14.1, "partly_crystallised": false, "density_g_cm3": 3.716, "optical_permittivity_zz": 2.9, "gap_ev": {"r2scan": 4.452, "hse06": 5.569, "dielectric_dependent_pbe0": 7.263, "dielectric_dependent_pbe0_with_vibrations": 7.06}, "cations": {"Al": {"anions_around": 4.512, "median_bond_angstrom": 1.804}, "Ta": {"anions_around": 6.2, "median_bond_angstrom": 2.052}}, "largest_force_left_ev_angstrom": 0.044, "structure_from_learned_potential": {"lattice_angstrom": [[11.283, 0.0, 0.0], [0.0, 11.283, 0.0], [0.0, 0.0, 11.283]], "sites_fractional": [["Al", 0.597, 0.153, 0.4521], ["O", 0.3018, 0.791, 0.1653], ["Al", 0.9573, 0.4671, 0.4078], ["O", 0.9319, 0.6373, 0.9416], ["O", 0.6512, 0.2536, 0.5754], ["O", 0.4099, 0.1474, 0.9019], ["O", 0.1929, 0.5251, 0.8933], ["Al", 0.2528, 0.8698, 0.3027], ["O", 0.2777, 0.1191, 0.5339], ["Al", 0.7114, 0.085, 0.0543], ["O", 0.0896, 0.8456, 0.6835], ["Ta", 0.9895, 0.165, 0.7547], ["O", 0.452, 0.222, 0.4532], ["O", 0.1385, 0.0858, 0.7915], ["Al", 0.1632, 0.8118, 0.5529], ["O", 0.2716, 0.9195, 0.8408], ["O", 0.0963, 0.6222, 0.1093], ["O", 0.1358, 0.1553, 0.3515], ["O", 0.5094, 0.0134, 0.4953], ["O", 0.5094, 0.8685, 0.1908], ["O", 0.7764, 0.0086, 0.1754], ["O", 0.0004, 0.3701, 0.296], ["O", 0.7286, 0.0521, 0.4534], ["O", 0.8972, 0.8372, 0.3577], ["O", 0.4134, 0.6813, 0.8595], ["Al", 0.254, 0.1215, 0.9009], ["Al", 0.0587, 0.4896, 0.2014], ["O", 0.5676, 0.6894, 0.0443], ["Al", 0.6708, 0.6387, 0.1506], ["Al", 0.6643, 0.1908, 0.7197], ["Al", 0.917, 0.7786, 0.0151], ["O", 0.9607, 0.871, 0.1341], ["Al", 0.0989, 0.935, 0.0831], ["O", 0.0339, 0.3152, 0.6989], ["O", 0.6837, 0.6438, 0.8333], ["O", 0.2851, 0.2558, 0.2016], ["Al", 0.871, 0.0801, 0.5198], ["Al", 0.966, 0.4363, 0.6352], ["O", 0.5251, 0.3133, 0.0631], ["O", 0.8633, 0.4013, 0.5141], ["O", 0.796, 0.8524, 0.9396], ["Al", 0.5394, 0.9484, 0.633], ["Al", 0.4927, 0.0221, 0.1917], ["O", 0.053, 0.1871, 0.1416], ["Al", 0.3143, 0.3742, 0.2898], ["O", 0.0416, 0.7251, 0.5091], ["O", 0.9111, 0.5329, 0.7319], ["O", 0.2137, 0.5, 0.2642], ["Al", 0.0613, 0.2721, 0.0108], ["O", 0.7112, 0.0554, 0.8962], ["Al", 0.9471, 0.7861, 0.6171], ["O", 0.1871, 0.9271, 0.4545], ["O", 0.7325, 0.2192, 0.1415], ["O", 0.4717, 0.4144, 0.2829], ["Al", 0.1144, 0.9221, 0.8171], ["Al", 0.834, 0.6342, 0.8131], ["Al", 0.7103, 0.3685, 0.4852], ["Al", 0.2278, 0.6503, 0.1881], ["Al", 0.5212, 0.5369, 0.3732], ["Al", 0.4185, 0.742, 0.5231], ["O", 0.2866, 0.3788, 0.4574], ["O", 0.2017, 0.0564, 0.0354], ["Al", 0.2075, 0.1187, 0.1996], ["Al", 0.8235, 0.8627, 0.2205], ["Al", 0.5713, 0.7213, 0.8939], ["O", 0.6129, 0.2764, 0.8334], ["O", 0.0687, 0.4898, 0.5191], ["O", 0.7964, 0.7261, 0.1386], ["O", 0.0179, 0.1112, 0.5712], ["O", 0.5765, 0.7711, 0.4888], ["O", 0.3927, 0.4217, 0.8891], ["O", 0.6865, 0.4831, 0.1661], ["O", 0.5222, 0.8783, 0.8718], ["O", 0.3867, 0.82, 0.3879], ["O", 0.2679, 0.702, 0.57], ["O", 0.0662, 0.8521, 0.951], ["O", 0.2487, 0.4878, 0.6764], ["O", 0.6445, 0.4978, 0.4479], ["O", 0.9556, 0.2162, 0.9071], ["Al", 0.4438, 0.7306, 0.1342], ["O", 0.1519, 0.9648, 0.225], ["Ta", 0.6146, 0.3395, 0.1933], ["Al", 0.3843, 0.8277, 0.8048], ["Al", 0.3425, 0.5614, 0.9388], ["O", 0.1921, 0.2743, 0.917], ["O", 0.0315, 0.4201, 0.056], ["Ta", 0.7468, 0.8389, 0.4861], ["Ta", 0.2396, 0.5313, 0.5276], ["O", 0.1605, 0.7329, 0.3142], ["O", 0.8821, 0.926, 0.5686], ["O", 0.9677, 0.5843, 0.3079], ["O", 0.6892, 0.2769, 0.3554], ["O", 0.6843, 0.8923, 0.6569], ["O", 0.5818, 0.1075, 0.2873], ["O", 0.8728, 0.7752, 0.752], ["O", 0.3226, 0.2832, 0.7077], ["O", 0.8185, 0.7066, 0.5383], ["Al", 0.3854, 0.0785, 0.4266], ["Al", 0.5367, 0.0419, 0.8907], ["O", 0.5438, 0.6575, 0.2645], ["O", 0.4278, 0.8388, 0.6539], ["Al", 0.4829, 0.2941, 0.9106], ["O", 0.5555, 0.056, 0.0521], ["Al", 0.5396, 0.809, 0.3348], ["O", 0.5563, 0.0702, 0.7292], ["Al", 0.0096, 0.7297, 0.3558], ["Al", 0.34, 0.2619, 0.5598], ["Al", 0.0096, 0.2156, 0.2875], ["Al", 0.2562, 0.3816, 0.8095], ["O", 0.4071, 0.5846, 0.469], ["O", 0.8932, 0.1468, 0.3613], ["O", 0.6917, 0.8451, 0.3214], ["O", 0.9502, 0.9897, 0.803], ["O", 0.3524, 0.5999, 0.0892], ["Al", 0.0614, 0.5535, 0.9728], ["Ta", 0.7981, 0.9298, 0.795], ["O", 0.3546, 0.0356, 0.2773], ["Al", 0.75, 0.124, 0.2881], ["Al", 0.1393, 0.0752, 0.4824], ["O", 0.8199, 0.1369, 0.6855]]}, "structure_after_r2scan": {"lattice_angstrom": [[11.355, -0.017, 0.051], [-0.017, 11.201, 0.045], [0.051, 0.045, 11.224]], "sites_fractional": [["Al", 0.5972, 0.1543, 0.4532], ["O", 0.3047, 0.7919, 0.1656], ["Al", 0.9567, 0.4673, 0.406], ["O", 0.9313, 0.6365, 0.9426], ["O", 0.6507, 0.2544, 0.5765], ["O", 0.4102, 0.1468, 0.9019], ["O", 0.1942, 0.5264, 0.8924], ["Al", 0.2557, 0.8712, 0.3026], ["O", 0.2769, 0.1195, 0.5328], ["Al", 0.7125, 0.0865, 0.0537], ["O", 0.0879, 0.8445, 0.684], ["Ta", 0.989, 0.1651, 0.7536], ["O", 0.4528, 0.2226, 0.4538], ["O", 0.1373, 0.0863, 0.7888], ["Al", 0.1622, 0.8109, 0.5534], ["O", 0.2705, 0.923, 0.84], ["O", 0.0987, 0.6238, 0.1072], ["O", 0.1357, 0.156, 0.3497], ["O", 0.5102, 0.0137, 0.4973], ["O", 0.5112, 0.869, 0.1913], ["O", 0.7758, 0.0089, 0.1755], ["O", 0.0005, 0.3698, 0.2948], ["O", 0.7281, 0.0523, 0.4541], ["O", 0.8972, 0.8379, 0.3594], ["O", 0.4132, 0.6818, 0.8603], ["Al", 0.255, 0.1192, 0.8967], ["Al", 0.0597, 0.4899, 0.1997], ["O", 0.5688, 0.6903, 0.0443], ["Al", 0.6706, 0.64, 0.1512], ["Al", 0.6656, 0.1918, 0.7212], ["Al", 0.9183, 0.7778, 0.0174], ["O", 0.9617, 0.871, 0.1364], ["Al", 0.0994, 0.9347, 0.0832], ["O", 0.0347, 0.3158, 0.696], ["O", 0.6823, 0.6443, 0.8321], ["O", 0.2866, 0.2558, 0.1989], ["Al", 0.8706, 0.0801, 0.5191], ["Al", 0.964, 0.4366, 0.6342], ["O", 0.5236, 0.3144, 0.0636], ["O", 0.8619, 0.4023, 0.5136], ["O", 0.7984, 0.8519, 0.9421], ["Al", 0.5402, 0.9482, 0.6353], ["Al", 0.4939, 0.0233, 0.1924], ["O", 0.0536, 0.1859, 0.1402], ["Al", 0.3137, 0.3744, 0.2879], ["O", 0.0409, 0.7251, 0.5089], ["O", 0.9071, 0.5293, 0.7337], ["O", 0.2128, 0.4996, 0.2635], ["Al", 0.0621, 0.2715, 0.0083], ["O", 0.7125, 0.0548, 0.8954], ["Al", 0.9461, 0.7853, 0.6173], ["O", 0.1872, 0.9269, 0.4541], ["O", 0.7328, 0.2212, 0.1403], ["O", 0.4706, 0.4141, 0.2837], ["Al", 0.1131, 0.9228, 0.8167], ["Al", 0.832, 0.6317, 0.8155], ["Al", 0.7101, 0.3701, 0.4854], ["Al", 0.2288, 0.6512, 0.1874], ["Al", 0.5197, 0.5358, 0.3743], ["Al", 0.4174, 0.7413, 0.5256], ["O", 0.2854, 0.3784, 0.4562], ["O", 0.2012, 0.0562, 0.0332], ["Al", 0.207, 0.1192, 0.1972], ["Al", 0.8237, 0.8629, 0.2218], ["Al", 0.5699, 0.7214, 0.893], ["O", 0.6142, 0.2764, 0.8365], ["O", 0.0668, 0.4896, 0.5171], ["O", 0.7971, 0.7256, 0.1403], ["O", 0.0172, 0.1099, 0.5694], ["O", 0.5755, 0.7688, 0.4907], ["O", 0.3927, 0.422, 0.8881], ["O", 0.6859, 0.4837, 0.1654], ["O", 0.5207, 0.8793, 0.8727], ["O", 0.3876, 0.8206, 0.3896], ["O", 0.2668, 0.7018, 0.5717], ["O", 0.0666, 0.8509, 0.9514], ["O", 0.2452, 0.4857, 0.6745], ["O", 0.6433, 0.4989, 0.4475], ["O", 0.9555, 0.2165, 0.9068], ["Al", 0.4451, 0.7307, 0.1345], ["O", 0.1539, 0.9642, 0.2243], ["Ta", 0.6132, 0.3392, 0.1929], ["Al", 0.3828, 0.8296, 0.8073], ["Al", 0.3418, 0.5609, 0.9398], ["O", 0.1922, 0.2737, 0.9144], ["O", 0.033, 0.4201, 0.0546], ["Ta", 0.7458, 0.8365, 0.4877], ["Ta", 0.2365, 0.5316, 0.5252], ["O", 0.162, 0.7325, 0.3147], ["O", 0.8796, 0.9253, 0.5712], ["O", 0.9686, 0.5859, 0.306], ["O", 0.69, 0.2774, 0.3563], ["O", 0.6828, 0.8898, 0.6585], ["O", 0.5821, 0.1091, 0.2876], ["O", 0.8721, 0.7731, 0.753], ["O", 0.3258, 0.2821, 0.7077], ["O", 0.8179, 0.7041, 0.5404], ["Al", 0.3869, 0.0773, 0.4278], ["Al", 0.5374, 0.0432, 0.8915], ["O", 0.5431, 0.657, 0.265], ["O", 0.4275, 0.8393, 0.6558], ["Al", 0.4826, 0.2944, 0.911], ["O", 0.5572, 0.0587, 0.0522], ["Al", 0.5399, 0.8086, 0.3359], ["O", 0.5582, 0.0711, 0.7299], ["Al", 0.0109, 0.7315, 0.3543], ["Al", 0.3402, 0.2623, 0.5589], ["Al", 0.0098, 0.2145, 0.2861], ["Al", 0.258, 0.3814, 0.8084], ["O", 0.4055, 0.5835, 0.4698], ["O", 0.893, 0.1456, 0.36], ["O", 0.6918, 0.8433, 0.3228], ["O", 0.9497, 0.9892, 0.8035], ["O", 0.3535, 0.5991, 0.0902], ["Al", 0.0623, 0.555, 0.971], ["Ta", 0.7989, 0.9282, 0.7958], ["O", 0.3559, 0.0346, 0.2787], ["Al", 0.75, 0.1249, 0.2886], ["Al", 0.1397, 0.0756, 0.4815], ["O", 0.8202, 0.1385, 0.685]]}, "run_times": ["r²SCAN and HSE06 on the channel's crystal in our DFT code (8 atoms): 296 s on 16 vCPUs (Intel Xeon).", "melt and quench of the insulator on the channel with PET-MAD, 10 runs (292 atoms): 1,198 to 2,751 s each on 16 vCPUs (AMD EPYC).", "r²SCAN relaxation of the stack in our DFT code, 10 runs (292 atoms): 301 to 688 s each on 16 vCPUs (AMD EPYC, Intel Xeon).", "melt, quench and vibrations of the glass with PET-MAD, on its energy's gradient, 6 runs (120 atoms): 2,343 to 4,882 s each on 4 vCPUs (AMD EPYC, Intel Xeon).", "r²SCAN relaxation of the glass in our DFT code, 6 runs (120 atoms): 90 to 386 s each on 16 vCPUs (AMD EPYC, Intel Xeon).", "levels of the glass in our DFT code, once with HSE06 and twice with dielectric-dependent PBE0, 6 runs (120 atoms): 142 to 368 s each on 16 vCPUs (AMD EPYC)."]}